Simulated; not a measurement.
{"formula": "Ca3HfZr2As6", "space_group": "C2/m", "property": "electric field gradients and quadrupole couplings", "method": {"name": "r²SCAN", "program": "dft", "known_error": "In our tests on 74 crystals, 83 quadrupole couplings of various elements lay typically 10% from the measured ones, and within 25% four times in five, though small ones can be far off."}, "notes": ["The gradients are for atoms at rest. Vzz is the tensor's principal value of largest size. A coupling is the size of eQVzz/h, for the isotope's tabulated quadrupole moment Q (Stone, IAEA, INDC(NDS)-0833, 2021). A site's number counts its element's sites in the structure's order.", "Spin–orbit coupling is left out, which can move the gradients at and beside Hf. In our tests it moved some heavy elements' by next to nothing, and Bi's in Bi₂Se₃ by over half."], "caution": "Some of these results are doubtful; see the notes after them.", "values": {"sites": {"Ca1": {"Vzz_1e21_V_per_m2": 0.21, "asymmetry": 0.39, "isotope": "43Ca", "quadrupole_coupling_size_MHz": 0.205, "highest_NQR_line_MHz": 0.043}, "Ca2": {"Vzz_1e21_V_per_m2": -0.12, "asymmetry": 0.48, "isotope": "43Ca", "quadrupole_coupling_size_MHz": 0.121, "highest_NQR_line_MHz": 0.025}, "Hf": {"Vzz_1e21_V_per_m2": -5.06, "asymmetry": 0.0, "isotope": "177Hf", "quadrupole_coupling_size_MHz": 413, "highest_NQR_line_MHz": 88.4}, "Zr": {"Vzz_1e21_V_per_m2": -1.98, "asymmetry": 0.0, "isotope": "91Zr", "quadrupole_coupling_size_MHz": 8.43, "highest_NQR_line_MHz": 2.53}, "As1": {"Vzz_1e21_V_per_m2": -1.56, "asymmetry": 0.13, "Vzz_axis": "at 55° to its shortest bond (to Hf)", "isotope": "75As", "quadrupole_coupling_size_MHz": 11.7, "highest_NQR_line_MHz": 5.87}, "As2": {"Vzz_1e21_V_per_m2": -1.58, "asymmetry": 0.13, "Vzz_axis": "at 55° to its shortest bond (to Hf)", "isotope": "75As", "quadrupole_coupling_size_MHz": 11.9, "highest_NQR_line_MHz": 5.95}}}, "structure": {"cell": {"a": 6.85, "b": 11.873, "c": 7.157, "beta": 108.63}, "sites": [["Ca", "2a", 0, 0, 0], ["Ca", "4g", 0, 0.3325, 0], ["Hf", "2d", 0, 0.5, 0.5], ["Zr", "4h", 0, 0.1665, 0.5], ["As", "4i", 0.2442, 0, 0.7257], ["As", "8j", 0.2407, 0.3344, 0.7254]], "relaxed_in": "r²SCAN", "starting_structure": "a calculated one from the Alexandria database"}, "ground_state": {"method": "r²SCAN", "program": "dft", "energy_above_hull_meV_per_atom": 0, "magnetic_order": "none"}, "notes_on_the_results": {"notes": ["At As1, a coarser mesh of k-points changes the gradient by 5%.", "At As2, a coarser mesh of k-points changes the gradient by 5%.", "By Löwdin's projections, As1's p orbital along the axis of Vzz holds 1.37 electrons, and the two across it 1.34 each on average; As2's p orbital along the axis of Vzz holds 1.37 electrons, and the two across it 1.34 each on average. These counts move charge from anions to cations, so they compare only between sites with like neighbours, and to about 0.03 electron. In our tests an imbalance of under 0.2 electron followed the gradient poorly.", "At Ca1, Ca2, Hf and Zr, a coarser mesh of k-points may change the gradient by up to a quarter, or by 0.04 × 10²¹ V/m² where it is small."]}, "run_times": {"this_property": ["r²SCAN single point with electric field gradients, 2 runs (12 atoms): 17 s (360 k-points) and 32 s (800 k-points) on 16 vCPUs (AMD EPYC).", "r²SCAN single point (12 atoms, 360 k-points): 28 s on 16 vCPUs (AMD EPYC).", "Together these used 21 vCPU-minutes."]}}